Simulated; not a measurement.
{"formula": "WPt", "space_group": "Pmma", "property": "electron–phonon coupling and superconductivity", "method": {"name": "Harmonic phonons and their coupling to the electrons by linear response in PBEsol, with spin–orbit coupling, and then the isotropic Eliashberg equations, with an assumed μ* of 0.13, the conventional value (arXiv:cond-mat/9604124), which we take at the phonons' root mean square energy", "program": "dft", "known_error": "In our tests on 11 heavy superconductors it gave 0.4 to 3.4 times the measured transition temperatures, and typically 0.8 times."}, "notes": ["The mesh of phonons stands for a supercell 13 Å wide. The electrons' smearing of 0.4 eV, with which the phonons were calculated, can hide a weak charge-density wave. For the sums over the Fermi surface, the phonons and their coupling were interpolated onto a much denser mesh.", "A transition temperature of zero means that none was found down to 0.1 K.", "Our own script gets the gap at 0 K, which is Δ and not 2Δ, from the isotropic transition by Mitrović's fit, the coherence length from that gap, and the penetration depth from λ and the plasma energy, as means over directions for a crystal without defects.", "It's in PBEsol since we don't run r²SCAN's linear response with spin–orbit coupling."], "caution": "Some of these results are doubtful; see the notes after them.", "structure": {"cell": {"a": 4.485, "b": 2.74, "c": 4.963}, "sites": [["W", "2e", 0.25, 0, 0.1626], ["Pt", "2f", 0.25, 0.5, 0.6626]], "relaxed_in": "r²SCAN", "starting_structure": "a calculated one from the Alexandria database"}, "values": {"electron_phonon_coupling_lambda": 0.39, "lambda_by_the_element_that_moves": {"W": 0.19, "Pt": 0.2}, "three_lowest_branches_share_of_lambda_percent": 27, "most_strongly_coupled_share_of_the_zone_that_gives_half_of_lambda_percent": 43, "superconducting_temperature_K": 0.26, "superconducting_temperature_at_other_mu_star_K": {"0.10": 0.66, "0.16": 0}, "superconducting_temperature_anisotropic_K": 0.41, "superconducting_temperature_by_mcmillans_formula_K": 0.29, "superconducting_temperature_by_allen_and_dynes_formula_K": 0.3, "superconducting_gap_meV": 0.04, "london_penetration_depth_nm": 48, "coherence_length_nm": 1600, "sommerfeld_coefficient_with_phonon_enhancement_mJ_per_K2_per_mol_of_formula_units": 4.7, "states_of_both_spins_at_fermi_level_per_eV_per_atom": 0.72, "plasma_energy_eV": 4.8, "root_mean_square_fermi_speed_1e6_m_per_s": 0.43, "coupling_weighted_logarithmic_mean_phonon_energy_meV": 17, "coupling_weighted_root_mean_square_phonon_energy_meV": 18, "lambda_times_mean_square_phonon_energy_meV2": 130, "phonon_energy_below_which_half_of_lambda_lies_meV": 17, "highest_phonon_energy_meV": 25}, "ground_state": {"method": "r²SCAN", "program": "dft", "energy_above_hull_meV_per_atom": 18, "magnetic_order": "none"}, "notes_on_the_results": {"notes": ["The values aren't for the structure given, but for the one to which it relaxes again in PBEsol without spin–orbit coupling, where its volume is 1.3% smaller.", "The density of states is averaged over much less than 0.1 eV, and a mean over that range differs from it.", "The anisotropic transition temperature is from equations that let the gap vary over the Fermi surface, and follow the density of states away from the Fermi level. At a quarter of that temperature, the middle 90% of the states at the Fermi level have gaps of 0.038 to 0.084 meV, a spread of 81% of their mean. With a transition under 1 K, that spread is unsure, and isn't among the values.", "With an eighth of the points on the mesh for the Fermi surface, λ comes out 1% lower, and the transition within 0.1 K. The full mesh's density of states is within 3% of the converged one. The phonons' own mesh wasn't refined. The phonons were calculated directly at none of the wavevectors that would double the primitive cell, so an instability there could be missed."]}, "run_times": {"this_property": ["PBEsol single point (4 atoms, 144 k-points): 4 s on 4 vCPUs (Intel Xeon 6975P-C).", "PBEsol relaxation, 2 runs (4 atoms): 10 s (600 k-points, 6 steps) and 14 s (3,520 k-points, 4 steps) on 4 vCPUs.", "PBEsol+SOC DFPT electron–phonon coupling with its ground state, Boltzmann resistivity and Eliashberg equations (4 atoms, 360 k-points, 45-point q-mesh, 9,720-point fine k- and q-mesh): 29 min on 60 vCPUs (Intel Xeon).", "Together these used 29 vCPU-hours."]}}